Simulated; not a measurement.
{"formula": "BaCu2ZrSe4", "space_group": "I222", "property": "refractive index and optical absorption", "method": {"name": "r²SCAN+rVV10 by independent particles, moved to HSE06's gap, without excitons, local fields, phonons or spin–orbit coupling", "program": "dft", "known_error": "In our tests on 54 crystals with direct gaps over 1.2 eV, it missed the refractive index measured below the gap by 3% on average, while Abbe numbers were about a quarter too high, and absorption near the edge was often only half the measured."}, "notes": ["The onsets share the error of HSE06's gap. In our tests on nine compounds of Cu with an early transition metal, HSE06 was usually too wide, by 0.3 eV on average, and in two such oxides of Ag it was within 0.25.", "Coordinates of k are in the reciprocal axes of the conventional cell.", "The remaining notes are on the crystal's structure and ground state.", "r²SCAN+rVV10 puts Cu's and Ag's filled d levels too high, so such a compound's gap is typically 0.6 to 1.1 eV too narrow, and can close."], "caution": "Some of these results are doubtful; see the notes after them.", "values": {"refractive_index_at_long_wavelengths": 2.65, "electronic_permittivity": 7.03, "refractive_index_at_589_nm": 3.09, "refractive_index_at_589_nm_by_polarisation": {"along a": 2.96, "along b": 3.09, "along c": 3.22}, "birefringence_at_long_wavelengths": 0.053, "birefringence_at_589_nm": 0.264, "abbe_number": null, "onset_of_direct_absorption_at_1_per_μm_eV": 2.03, "onset_above_band_gap_eV": 0.24, "onset_of_direct_absorption_at_10_per_μm_eV": 2.54, "direct_absorption_at_589_nm_per_μm": 2.8, "efficiency_of_an_ideal_solar_cell_0.5_μm_thick_by_direct_absorption_percent": 18.8}, "structure": {"cell": {"a": 6.406, "b": 7.742, "c": 8.536}, "sites": [["Ba", "2a", 0, 0, 0], ["Cu", "4j", 0, 0.5, 0.1436], ["Zr", "2c", 0, 0, 0.5], ["Se", "8k", 0.2242, 0.1869, 0.3208]], "relaxed_in": "r²SCAN+rVV10", "starting_structure": "a calculated one from the Alexandria database"}, "ground_state": {"method": "r²SCAN+rVV10", "program": "dft", "energy_above_hull_meV_per_atom": 136, "magnetic_order": "none"}, "notes_on_the_results": {"notes": ["Every transition is moved up by 0.65 eV, which makes the least direct gap 2.02 eV, as in HSE06. The band gap in HSE06 is 1.80 eV, and without phonons nothing is absorbed between the two.", "The transition across r²SCAN+rVV10's least direct gap, at the zone-boundary point k = (0, 0, 1), is weak: its Kane energy 2|p|²/m is 0.95 eV, as a mean over polarisations (0.00 along a, 0.00 along b and 2.9 along c). The first transition at that point whose mean Kane energy is 1 eV or more lies 0.67 eV higher.", "Some polarisation reaches 1 per μm at 2.02 eV, and at 2.52 eV all of them do, a spread of 0.50 eV. By axis, it is first reached at 2.52 eV along a, 2.03 eV along b and 2.02 eV along c.", "Up to 9 eV, the mean ε₂, smoothed by 0.1 eV, has peaks of 3.2 at 2.9 eV, 11 at 3.8 eV and 8.3 at 5.6 eV.", "Light of 589 nm lies above the direct gap, so the index there is the real part of a complex one, which we haven't tested and which can change fast with the wavelength. The mean index rises by 0.3625 from 656 to 486 nm, for an Abbe number of 5.8, which doesn't count, since the crystal absorbs at or near those wavelengths.", "Sunlight (AM1.5G) offers 19.7 mA/cm² above the band gap of 1.80 eV, of which a film 500 nm thick on a mirror, with no reflection at its front, absorbs 13.7 by direct transitions. With only the radiative loss of a perfect absorber with that gap, a film's efficiency would be 18.8%.", "The remaining notes are on the crystal's structure and ground state.", "The crystal lies 136 meV per atom above another structure of this formula, one from our own calculations in space group C2/m."]}, "run_times": {"this_property": ["HSE06 single point with band energies (8 atoms, 5×5×5 k-mesh, bands at 6 k-points): 39 s on 16 vCPUs (AMD EPYC).", "r²SCAN+rVV10 single point with independent-particle optics (8 atoms, 96 k-points, 48-point k-mesh for the optics, 111 bands, k·p interpolation between the k-points): 62 s on 4 vCPUs (AMD EPYC).", "r²SCAN+rVV10 single point with independent-particle optics (8 atoms, 96 k-points, 1 k-point for the optics, 23 empty bands): 38 s on 4 vCPUs (AMD EPYC).", "Together these used 17 vCPU-minutes."]}}